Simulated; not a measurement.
{"formula": "KEu(SO4)2·H2O", "space_group": "P2_1/c", "property": "relaxed structure and formation energy", "method": {"name": "r²SCAN", "program": "dft", "known_error": "On oxides and halides in our tests, it missed measured formation enthalpies by 0.07 eV per atom and volumes by 1% on average. Its competing phases and elements may have used any of our builds. Put on one zero, their energies agreed within 0.13 meV per atom in nine of ten, but about one magnetic run in fifty ended in another state."}, "notes": ["The hull is built from a list of measured and predicted phases of these elements, in the same method. Most of those were relaxed by a learned potential and then loosely by DFT, which in a few left the potential's cell as it was.", "A label such as H1 counts that element's sites, in the structure's order.", "Our list of phases has no other structure of this formula, so none was compared.", "r²SCAN puts Eu's filled 4f levels too high, which narrows the gap of a compound of divalent Eu or closes it, and its volume can be 5% too small. It also binds trivalent Eu too weakly, by about 0.6 eV for each Eu atom beyond its usual error, in our test against measurement.", "Beside the open 4f shell of trivalent Ce, Eu or Yb, the gap in r²SCAN usually opens at the 4f levels, and was 4 to 8 times too narrow in our tests on five oxides.", "r²SCAN can choose the wrong magnetic order, or give one to a crystal that really has none."], "caution": "Some of these results are doubtful; see the notes after them.", "values": {"formation_energy_eV_per_atom": -1.907, "energy_above_hull_meV_per_atom": 0, "cohesive_energy_eV_per_atom": 4.52, "band_gap_eV": 0.5, "gap_is_direct": true, "least_direct_gap_eV": 0.5, "density_g_per_cm3": 3.49, "volume_Å3_per_atom": 12.73, "magnetic_order": "ferromagnetic", "kind_of_order_is_decided_in_this_method": false, "net_moment_μB_per_formula_unit": 6.0, "dimensions_of_bonding": 3, "is_polar": false, "nearest_neighbours_Å": {"H–O": 0.97, "S–O": 1.46, "Eu–O": 2.36, "K–O": 2.74}, "neighbours": {"K": "10 O at 2.74 to 3.35 Å [1 more O at 3.61 Å]", "Eu": "8 O at 2.36 to 2.52 Å", "H1 and H2": "1 O at 0.97 to 0.98 Å, facing 1 O at 2.05 to 2.15 Å (O–H···O 134°)", "S1 and S2": "4 O at 1.46 to 1.49 Å", "O1 and O3": "1 S at 1.48 to 1.49 Å, 1 Eu at 2.40 to 2.52 Å and 2 K (1 at 2.84 to 2.87 and 1 at 3.34 to 3.35 Å)", "O2, O4, O6 and O7": "1 S at 1.47 to 1.49 Å, 1 Eu at 2.37 to 2.47 Å and 1 K at 2.91 to 3.11 Å", "O5": "2 H at 0.97 and 0.98 Å (103° apart), 1 Eu at 2.47 Å and 1 K at 2.94 Å", "O8": "1 S at 1.46 Å and 1 K at 2.74 Å", "O9": "1 S at 1.49 Å and 1 Eu at 2.36 Å"}, "shortest_distances_of_other_pairs_Å": {"K–S": 3.52}, "lowest_mixture_of_other_formulas": [{"formula": "KEu(SO4)2", "space_group": "P-1", "share_of_atoms": 0.8, "formation_energy_eV_per_atom": -2.122, "structure_is_by_analogy": true}, {"formula": "H2O", "space_group": "Cmc2_1", "share_of_atoms": 0.2, "formation_energy_eV_per_atom": -1.045, "structure_is_from": "the Materials Project"}], "energy_above_that_mixture_meV_per_atom": 0}, "structure": {"cell": {"a": 10.355, "b": 8.081, "c": 10.47, "beta": 119.33}, "sites": [["K", "4e", 0.2035, 0.1617, 0.185], ["Eu", "4e", 0.253, 0.6333, 0.0431], ["H", "4e", 0.3221, 0.5159, 0.4823], ["H", "4e", 0.4371, 0.5517, 0.6415], ["S", "4e", 0.0457, 0.6515, 0.1774], ["S", "4e", 0.5002, 0.7117, 0.9073], ["O", "4e", 0.0639, 0.7812, 0.0869], ["O", "4e", 0.0835, 0.715, 0.3232], ["O", "4e", 0.1101, 0.0939, 0.3937], ["O", "4e", 0.1449, 0.5134, 0.1868], ["O", "4e", 0.3348, 0.5761, 0.5681], ["O", "4e", 0.3753, 0.6152, 0.9024], ["O", "4e", 0.4099, 0.102, 0.6324], ["O", "4e", 0.4097, 0.2119, 0.9498], ["O", "4e", 0.4365, 0.6595, 0.2914]], "relaxed_in": "r²SCAN", "before_relaxation": {"source": "a calculated one from the Materials Project", "space_group": "P2_1/c", "cell": {"a": 10.495, "b": 8.703, "c": 10.775, "beta": 119.12}, "sites": [["K", "4e", 0.2121, 0.1819, 0.1915], ["Eu", "4e", 0.2573, 0.6472, 0.0338], ["H", "4e", 0.2856, 0.527, 0.4545], ["H", "4e", 0.4101, 0.527, 0.6115], ["S", "4e", 0.0514, 0.6333, 0.1793], ["S", "4e", 0.4914, 0.6917, 0.8938], ["O", "4e", 0.0553, 0.7459, 0.0757], ["O", "4e", 0.0741, 0.711, 0.3111], ["O", "4e", 0.0947, 0.0573, 0.386], ["O", "4e", 0.17, 0.519, 0.2102], ["O", "4e", 0.3108, 0.5649, 0.5494], ["O", "4e", 0.3532, 0.6104, 0.8648], ["O", "4e", 0.4067, 0.0825, 0.6204], ["O", "4e", 0.4423, 0.2387, 0.9637], ["O", "4e", 0.4552, 0.6866, 0.2825]]}}, "notes_on_the_results": {"notes": ["DFT reaches this structure both by itself and after a learned potential has taken the relaxation's first steps. No distortion of lower symmetry was looked for, except any that an order of spins or orbitals brings, so the crystal may be unstable against one.", "The lowest orders that were compared lie within 1 meV per magnetic atom of each other, so in this method the crystal would order only below about 10 K, if at all, unless other pairs of spins couple more strongly.", "Through its 8 O, Eu shares an edge with 1 S, and corners with 5 S. Through its 4 O, S1 shares an edge with 1 Eu, and corners with 2 Eu. Through its 4 O, S2 shares corners with 3 Eu. That count leaves out K.", "The formation energy is relative to bcc K, distorted bcc Eu (antiferromagnetic in r²SCAN), H₂ molecules, orthorhombic S₈ and O₂ molecules.", "Its Eu has a moment of about 6 μB, which marks it as trivalent, or nearly so. The real trivalent ion has no moment in its ground state, since its orbital moment, which is left out here, cancels its spin. r²SCAN also puts its one empty majority-spin 4f level at or just above the Fermi level, which closes any real gap or makes it far too narrow.", "The magnetic order is undecided, since the lowest states are too close to rank with confidence.", "The band gap is direct, at the zone-boundary point k = (0.5, 0, 0). Both edges of the gap belong to the majority spin. Here k is in the reciprocal axes of the conventional cell."]}, "run_times": {"relaxation_and_ground_state": ["The learned potential PET-OMat, first guess at the structure, which DFT may not use (60 atoms): 18 s on 4 vCPUs (AMD EPYC).", "r²SCAN single point, 29 runs (spin-polarised): from 26 s (60 atoms, 36 k-points, light settings) to 2.4 min (60 atoms, 60 k-points) on 16 vCPUs (AMD EPYC), summing to 25 min.", "r²SCAN relaxation, 4 runs (60 atoms, spin-polarised): from 25 s (16 k-points, 2 steps) to 4.0 min (36 k-points, 18 steps) on 16 vCPUs (AMD EPYC), summing to 7.1 min.", "r²SCAN single point with band energies, 2 runs (60 atoms, 60 k-points, spin-polarised): 73 s (bands at 17 k-points) and 2.1 min (bands at 85 k-points) on 16 vCPUs (AMD EPYC).", "Together these used 9.4 vCPU-hours."]}}